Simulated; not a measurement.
{"formula": "RbKOsCl6", "space_group": "P312", "property": "orbital make-up of the electronic states", "method": {"name": "r²SCAN+rVV10, with Löwdin's projections of the states", "program": "our DFT code", "known_error": "In our tests on 61 crystals, our DFT code and VASP agreed within 0.05 eV on a centre and 1 point on a share nine times in ten, but another choice of orbitals often changes a share by 10 to 60% of itself, and typically moves a centre by 0.1 eV, or by 0.3 for an early metal's d and 0.7 for a metal's p."}, "notes": ["Our DFT code projects the states on free atoms' orbitals, made orthogonal by Löwdin's method, and our own script averages over energy, so counts and shares are approximate.", "A shell's centre is the mean energy of the middle 80% of its filled states, over all its element's atoms, and its marks are the means around their 10% and 90% points. Its count includes its share of the bonds, so a formally empty shell has one too.", "Energies are from the valence-band top, and states are counted down to −12 eV, or −17 for Rb 4p, K 3p and Cl 3p. A shell may have gaps between its marks, so its centre is a mean and needn't be a level. Weight in a distant band can pull a mark far out, and the centre too.", "The shares of the highest filled and the lowest empty state are means over any states that are degenerate with them. Those within 0.3 eV can differ, since a flatter band nearby can outweigh that state.", "The rest of the states lies in shells that aren't named, such as most elements' outer s, or in no orbital, as between the atoms. Most metals' empty p shells aren't projected on, so their neighbours' counts and shares take in part of that weight.", "These states are calculated without spin–orbit coupling, which would split Os 5d and Rb 4p.", "The remaining notes are on the crystal's structure and ground state.", "Without a U, the gap in r²SCAN+rVV10 of a compound with moments on an open d shell can be several times too narrow.", "The magnetic orders were compared without spin–orbit coupling, which is strong on Os, and can change which is lowest.", "r²SCAN+rVV10 can choose the wrong magnetic order, or give one to a crystal that really has none."], "caution": "The crystal's structure or ground state is in some doubt; see the notes after the results.", "structure": {"cell": {"a": 7.312, "c": 6.215}, "sites": [["Rb", "1a", 0, 0, 0], ["K", "1d", "1/3", "2/3", 0.5], ["Os", "1f", "2/3", "1/3", 0.5], ["Cl", "6l", 0.407, 0.0726, 0.7197]], "relaxed_in": "r²SCAN+rVV10", "starting_structure": "a calculated one from the Alexandria database"}, "values": {"filled_shells": {"Rb 4p": {"electrons_per_atom": 6.0, "centre_eV": -10.41, "lower_mark_eV": -10.4, "upper_mark_eV": -10.4}, "K 3p": {"electrons_per_atom": 6.0, "centre_eV": -12.87, "lower_mark_eV": -12.9, "upper_mark_eV": -12.8}, "Os 5d": {"electrons_per_atom": 6.0, "centre_eV": -3.54, "lower_mark_eV": -5.5, "upper_mark_eV": -0.3}, "Cl 3p": {"electrons_per_atom": 5.5, "centre_eV": -3.17, "lower_mark_eV": -5.3, "upper_mark_eV": -1.8}}, "shares_within_0.3_eV_of_the_valence_band_top_percent": {"Os 5d": 65, "Cl 3p": 32, "the rest": 3}, "shares_within_0.3_eV_of_the_conduction_band_bottom_percent": {"Os 5d": 70, "Cl 3p": 27, "the rest": 3}, "shares_of_the_highest_filled_state_percent": {"Os 5d": 64, "Cl 3p": 34, "the rest": 2}, "shares_of_the_lowest_empty_state_percent": {"Os 5d": 71, "Cl 3p": 24, "the rest": 5}}, "ground_state": {"method": "r²SCAN+rVV10", "program": "our DFT code", "energy_above_hull_meV_per_atom": 114, "magnetic_order": "antiferromagnetic"}, "notes_on_the_results": {"notes": ["The highest energy at which Rb 4p holds most of the states is −10.38 eV, and the next band begins 4.30 eV above that. The highest energy at which K 3p holds most of the states is −12.83 eV, and the next band begins 2.35 eV above that.", "The remaining notes are on the crystal's structure and ground state.", "In its magnetic order, a distortion strains the crystal by up to 1.4% and shifts atoms by up to 0.10 Å, which is averaged out in the structure that is given.", "By the formula's charges, its Os has four 5d electrons, and in an octahedron spin–orbit coupling usually leaves such an ion with no moment (J = 0). So the real crystal may well have no moments on Os, and no order of them. In our tests K₂OsBr₆ and Ba₂YIrO₆ kept their moments even with the coupling, though both are really non-magnetic (Warzanowski et al., doi:10.1103/PhysRevB.108.125120, 2023; and Hammerath et al., arXiv:1707.06027, 2017)."]}, "run_times": {"this_property": ["Our DFT code, r²SCAN+rVV10 single point with density of states (18 atoms, 80 k-points, 441-point k-mesh for the density of states, spin-polarised): 4.4 min on 16 vCPUs (Intel Xeon)."]}}